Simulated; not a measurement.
{"formula": "Rh2In5", "space_group": "C2/m", "property": "relaxed structure and formation energy", "method": {"name": "r²SCAN", "program": "dft", "known_error": "On alloys and other crystals with few anions or none in our tests, it missed measured formation enthalpies by 0.05 eV per atom and volumes by 1.5% on average. Its competing phases and elements may have used any of our builds. Put on one zero, their energies agreed within 0.13 meV per atom in nine of ten, but about one magnetic run in fifty ended in another state."}, "notes": ["A learned potential took the relaxation's first steps, and DFT finished it. No distortion of lower symmetry was looked for, except any that an order of spins or orbitals brings, so the crystal may be unstable against one.", "The hull is built from a list of measured and predicted phases of these elements, in the same method. Most of those were relaxed by a learned potential and then loosely by DFT, which in a few left the potential's cell as it was.", "In our tests the cohesive energies of 22 transition metals missed by 0.4 eV per atom on average, and a compound carries its elements' errors in proportion.", "The states at the Fermi level are averaged over about 0.1 eV.", "A label such as In1 counts that element's sites, in the structure's order.", "The formation energy is relative to fcc Rh and tetragonal In."], "caution": "Some of these results are doubtful; see the notes after them.", "structure": {"cell": {"a": 9.608, "b": 4.102, "c": 7.928, "beta": 114.33}, "sites": [["Rh", "4i", 0.3479, 0, 0.7886], ["In", "2a", 0, 0, 0], ["In", "4i", 0.1235, 0, 0.4349], ["In", "4i", 0.3511, 0, 0.182]], "relaxed_in": "r²SCAN", "before_relaxation": {"source": "a calculated one from the Alexandria database", "space_group": "C2/m", "cell": {"a": 9.754, "b": 4.062, "c": 8.1, "beta": 113.89}, "sites": [["Rh", "4i", 0.3481, 0, 0.7856], ["In", "2a", 0, 0, 0], ["In", "4i", 0.1218, 0, 0.4371], ["In", "4i", 0.3512, 0, 0.1862]]}}, "values": {"formation_energy_eV_per_atom": -0.356, "energy_above_hull_meV_per_atom": 57, "cohesive_energy_eV_per_atom": 3.62, "band_gap_eV": 0.0, "states_at_fermi_level_per_eV_per_atom": 0.28, "unenhanced_sommerfeld_coefficient_mJ_per_K2_per_mol_of_atoms": 0.66, "density_g_per_cm3": 9.1, "volume_Å3_per_atom": 20.33, "magnetic_order": "none", "dimensions_of_bonding": 3, "is_polar": false, "nearest_neighbours_Å": {"Rh–In": 2.67}, "neighbours": {"Rh": "9 In at 2.67 to 3.11 Å", "In1": "4 Rh at 2.67 Å and 8 In (2 at 3.07, 2 at 3.15 and 4 at 3.17 Å)", "In2": "3 Rh (1 at 2.74 and 2 at 2.80 Å) and 9 In at 2.95 to 3.59 Å", "In3": "4 Rh (1 at 2.80, 2 at 2.88 and 1 at 3.11 Å) and 10 In at 3.07 to 3.59 Å"}, "shortest_distances_of_other_pairs_Å": {"Rh–Rh": 3.42}, "lowest_mixture_of_other_formulas": [{"formula": "RhIn3", "space_group": "P4_2/mnm", "share_of_atoms": 0.825, "formation_energy_eV_per_atom": -0.392, "structure_is_from": "the Materials Project"}, {"formula": "Rh5In6", "space_group": "P-3m1", "share_of_atoms": 0.175, "formation_energy_eV_per_atom": -0.512, "structure_is_from": "our own calculations"}], "energy_above_that_mixture_meV_per_atom": 57}, "notes_on_the_results": {"notes": ["Learned potentials relaxed some other structures of this formula and put them higher, and DFT didn't calculate them, so one may still be lower. The nearest is in space group P6_3/mmc, and is estimated to lie about 20 meV per atom higher.", "The relaxed crystal is itself among the listed phases, one from Alexandria.", "No moments survive from a start with parallel spins."]}, "run_times": {"relaxation_and_ground_state": ["The learned potential PET-MAD, first guess at the structure, which DFT may not use (7 atoms): 18 s on 4 vCPUs (AMD EPYC).", "r²SCAN single point, 4 runs (7 atoms): from 8 s (240 k-points, light settings) to 35 s (675 k-points) on 4 vCPUs (Intel Xeon), summing to 78 s.", "r²SCAN relaxation (7 atoms, 288 k-points, 7 steps): 26 s on 4 vCPUs (Intel Xeon 6975P-C).", "r²SCAN single point with band energies (7 atoms, 375 k-points, bands at 418 k-points): 30 s on 4 vCPUs (Intel Xeon 6975P-C).", "Together these used 10 vCPU-minutes."]}}